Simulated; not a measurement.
{"formula": "Ca2MgNi4P3", "space_group": "P-4m2", "property": "orbital make-up of the electronic states", "method": {"name": "r²SCAN, with Löwdin's projections of the states", "program": "our DFT code", "known_error": "In our tests on 61 crystals, our DFT code and VASP agreed within 0.05 eV on a centre and 1 point on a share nine times in ten, but another choice of orbitals often changes a share by 10 to 60% of itself, and typically moves a centre by 0.1 eV, or by 0.3 for an early metal's d and 0.7 for a metal's p."}, "notes": ["Our DFT code projects the states on free atoms' orbitals, made orthogonal by Löwdin's method, and our own script averages over energy, so counts and shares are approximate.", "A shell's centre is the mean energy of the middle 80% of its filled states, over all its element's atoms, and its marks are the means around their 10% and 90% points. Its count includes its share of the bonds, so a formally empty shell has one too.", "Energies are from the Fermi level, and states are counted down to −12 eV, or −17 for P 3p. A shell may have gaps between its marks, so its centre is a mean and needn't be a level. Weight in a distant band can pull a mark far out, and the centre too.", "Densities of states are of both spins, and are converged to about 5%, except beside narrow peaks and in dips. Those at the Fermi level are averaged over about 0.1 eV, so beside a steep edge they take in its tail.", "The rest of the states lies in shells that aren't named, such as most elements' outer s, or in no orbital, as between the atoms. Most metals' empty p shells aren't projected on, so their neighbours' counts and shares take in part of that weight.", "The empty d shell of Ca is projected on for the shares, and not for the counts.", "The d shell of Ca is wide enough to take in part of the neighbours' states, so its weight at the Fermi level can be too high."], "structure": {"cell": {"a": 3.906, "c": 9.719}, "sites": [["Ca", "2g", 0, 0.5, 0.2619], ["Mg", "1a", 0, 0, 0], ["Ni", "1c", 0.5, 0.5, 0.5], ["Ni", "1d", 0, 0, 0.5], ["Ni", "2g", 0, 0.5, 0.8526], ["P", "1b", 0.5, 0.5, 0], ["P", "2g", 0, 0.5, 0.6259]], "relaxed_in": "r²SCAN", "starting_structure": "a calculated one from the Alexandria database"}, "values": {"filled_shells": {"Ni 3d": {"electrons_per_atom": 9.0, "centre_eV": -2.11, "lower_mark_eV": -3.9, "upper_mark_eV": -0.9}, "P 3p": {"electrons_per_atom": 4.3, "centre_eV": -4.3, "lower_mark_eV": -6.1, "upper_mark_eV": -1.1}}, "states_at_the_fermi_level_per_eV_per_atom": 0.53, "mean_states_per_eV_per_atom_in_ranges_from_the_fermi_level": {"−1.5 to 0 eV": 0.69, "−0.3 to 0 eV": 0.55, "0 to 0.3 eV": 0.52, "0 to 1.5 eV": 0.35}, "shares_at_the_fermi_level_percent": {"Ni 3d": 51, "P 3p": 24, "Ca 3d": 12, "the rest": 13}, "states_at_the_fermi_level_per_eV_per_atom_of_its_element": {"Ca 3d": 0.31, "Ni 3d": 0.67, "P 3p": 0.41}}, "ground_state": {"method": "r²SCAN", "program": "our DFT code", "energy_above_hull_meV_per_atom": 98, "magnetic_order": "none"}, "notes_on_the_results": {"notes": ["Within 1.5 eV of the Fermi level the density of states, per eV and atom and averaged over about 0.1 eV, is highest (1.23) at the lower end of that range. Within 1.5 eV of the Fermi level it is lowest (0.17) at the upper end of that range."]}, "run_times": {"this_property": ["Our DFT code, r²SCAN single point with density of states, 2 runs (10 atoms, 324 k-points, 2,023-point k-mesh for the density of states): 18 to 19 s each on 16 vCPUs (AMD EPYC).", "Of these, the runs added for the analysis of the shells (methods run: r²SCAN) used 4.8 vCPU-minutes.", "Of these, the runs added for the analysis of the Fermi level (methods run: r²SCAN) used 5.1 vCPU-minutes.", "A calculation may also rest on runs that weren't added for it."]}}